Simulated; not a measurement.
{"formula": "TlTcH2Cl8", "space_group": "C2/m", "property": "electric field gradients and quadrupole couplings", "method": {"name": "r²SCAN+rVV10", "program": "dft", "known_error": "In our tests on 74 crystals, none a known magnet or with a U, 83 quadrupole couplings lay typically 10% from the measured ones, but small ones can be far off, and in four salts with nearly degenerate d orbitals Fe's Mössbauer splittings were mostly 1.6 to 3 times too large."}, "notes": ["The gradients are for atoms at rest. Vzz is the tensor's principal value of largest size. A coupling is the size of eQVzz/h, for the isotope's tabulated quadrupole moment Q (Stone, IAEA, INDC(NDS)-0833, 2021). A site's number counts its element's sites in the structure's order.", "Spin–orbit coupling is left out, which can move the gradients at and beside Tl. In our tests it moved some heavy elements' by next to nothing, and Bi's in Bi₂Se₃ by over half.", "We haven't compared a gradient at Tl with measurement, so the known error doesn't cover it.", "The gradients are those of the magnetic state, whose order, uneven filling of the orbitals or slight distortion can give a site a gradient or an asymmetry that the structure's symmetry forbids. Where it makes a site's atoms differ, the largest is given. An NQR line leaves out the hyperfine field of that order, which would split it.", "Our tests had no ²H.", "The remaining notes are on the crystal's structure and ground state.", "Without a U, the gap in r²SCAN+rVV10 of a compound with moments on an open d shell can be several times too narrow.", "r²SCAN+rVV10 can choose the wrong magnetic order, or give one to a crystal that really has none."], "caution": "Some of these results are doubtful; see the notes after them.", "structure": {"cell": {"a": 10.042, "b": 7.267, "c": 7.726, "beta": 94.74}, "sites": [["Tl", "2a", 0, 0, 0], ["Tc", "2c", 0, 0, 0.5], ["H", "4i", 0.2739, 0, 0.7918], ["Cl", "4i", 0.2339, 0, 0.5254], ["Cl", "4i", 0.2968, 0, 0.9643], ["Cl", "8j", -0.0007, 0.2283, 0.2849]], "relaxed_in": "r²SCAN+rVV10", "starting_structure": "a calculated one from the Alexandria database"}, "values": {"sites": {"Tl": {"Vzz_1e21_V_per_m2": -18.2, "asymmetry": 0.84}, "Tc": {"Vzz_1e21_V_per_m2": -5.46, "asymmetry": 0.19, "isotope": "99Tc", "quadrupole_coupling_size_MHz": 17.0, "highest_NQR_line_MHz": 2.83}, "H": {"Vzz_1e21_V_per_m2": 1.7, "asymmetry": 0.05, "isotope": "2H", "quadrupole_coupling_size_MHz": 0.118, "highest_NQR_line_MHz": 0.09}, "Cl1": {"Vzz_1e21_V_per_m2": 14.0, "asymmetry": 0.54, "Vzz_axis": "at 75° to the line to its nearest atom, an H", "isotope": "35Cl", "quadrupole_coupling_size_MHz": 27.6, "highest_NQR_line_MHz": 14.4}, "Cl2": {"Vzz_1e21_V_per_m2": 24.7, "asymmetry": 0.33, "Vzz_axis": "towards a neighbouring H", "isotope": "35Cl", "quadrupole_coupling_size_MHz": 48.9, "highest_NQR_line_MHz": 24.9}, "Cl3": {"Vzz_1e21_V_per_m2": -14.6, "asymmetry": 0.56, "Vzz_axis": "at 90° to its shortest bond (to Tc)", "isotope": "35Cl", "quadrupole_coupling_size_MHz": 28.8, "highest_NQR_line_MHz": 15.1}}}, "ground_state": {"method": "r²SCAN+rVV10", "program": "dft", "energy_above_hull_meV_per_atom": 35, "magnetic_order": "antiferromagnetic"}, "notes_on_the_results": {"notes": ["By Löwdin's projections, Cl1's p orbital along the axis of Vzz holds 1.64 electrons, and the two across it 1.87 each on average; Cl2's p orbital along the axis of Vzz holds 1.44 electrons, and the two across it 1.92 each on average; Cl3's p orbital along the axis of Vzz holds 1.93 electrons, and the two across it 1.69 each on average. These counts move charge from anions to cations, so they compare only between sites with like neighbours, and to about 0.03 electron. In our tests such counts followed large changes of a gradient, but not always those of about 10%.", "Where the asymmetry is near 1, Vzz's sign and axis say little."]}, "run_times": {"this_property": ["r²SCAN+rVV10 single point with electric field gradients (24 atoms, 72 k-points, spin-polarised): 32 s on 16 vCPUs (Intel Xeon).", "r²SCAN+rVV10 single point (24 atoms, 72 k-points, spin-polarised): 31 s on 16 vCPUs (Intel Xeon).", "Together these used 17 vCPU-minutes."]}}